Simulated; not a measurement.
{"formula": "Zn3O(SO4)2", "space_group": "P2_1/m", "property": "point defect", "of": {"defect": "C on O's site", "site": ["O", "2e", 0.6333, 0.25, 0.2556]}, "method": {"name": "r²SCAN supercell at one k-point, searched from several starting structures in PBEsol, corrected for its size, and set against HSE06's band edges", "program": "VASP 6.6.1, with our DFT code for the band edges and the permittivity, and pydefect 0.10.1 for the correction", "known_error": "Twenty-four acceptors' levels were 0.26 eV from measured ones on average, and mostly too deep, and localised holes were up to 0.8 eV too deep; formation energies were 0.5 eV off for Schottky and Frenkel pairs, nearly all in halides, and a like calculation of neutral oxygen vacancies was 0.8 eV off."}, "notes": ["Charges from +2 to −2 were calculated, in a supercell of 84 atoms whose images lie 9.9 Å apart. There, at one mean-value k-point, away from Γ, VASP relaxed 21 defect structures with PBEsol, and then, with r²SCAN, the best at each charge that the defect held. A relaxation stops, often at its first step in the second functional, once it is predicted to gain under 4 meV more in the first or 8 meV in the second, and that gain is counted. One that runs out of steps may have up to 50 meV left. The size correction (after Kumagai and Oba) uses a static permittivity of 7.2 to 14.0 by axis. Of two sites it is on the one that is lowest at a charge of −2, by 0.26 eV in PBEsol. Its other charges were started only there, and on another site its levels may differ. Of the seven sites that O has, only three were calculated.", "O₂ is taken as no richer than at 1000 K and 1 bar, and all else is at 0 K.", "The remaining notes are on the crystal's structure and ground state.", "The gap in r²SCAN is typically 20 to 30% too narrow, by our tests."], "caution": "Some of these results are doubtful; see the notes after them.", "values": {"host_band_gap_eV": 5.62, "stable_charges": [2, 1, 0, -1, -2], "transition_levels": [{"charges": "+2/+1", "above_valence_band_eV": 1.75, "below_conduction_band_eV": 3.87}, {"charges": "+1/0", "above_valence_band_eV": 2.39, "below_conduction_band_eV": 3.23}, {"charges": "0/-1", "above_valence_band_eV": 4.04, "below_conduction_band_eV": 1.58}, {"charges": "-1/-2", "above_valence_band_eV": 4.24, "below_conduction_band_eV": 1.38, "kind": "hole localised at the defect"}], "formation_energy_with_fermi_level_at_valence_band_top_eV": {"+2": 0.26, "+1": 2.01, "0": 4.4, "-1": 8.44, "-2": 12.68}, "formation_energy_with_fermi_level_in_mid_gap_eV": 4.4, "growth_for_these_energies": {"favours_the_defect": "most", "chemical_potentials_from_elements_at_0_K_eV": {"C": -0.88, "O": -1.86}, "in_equilibrium_with": ["the phases into which the crystal would decompose, in its place", "solid ZnO from the Materials Project", "solid ZnSO₄ (structure by analogy)", "solid ZnS from the Materials Project", "solid ZnCO₃ from the Materials Project"]}, "unpaired_electrons": {"+2": 0, "+1": 1, "0": 0, "-1": 1, "-2": 0}, "capture_of_a_carrier": {"charge_before": 1, "captures": "electron", "zero_phonon_line_eV": 3.23, "relaxation_energy_eV": 1.53, "mean_phonon_energy_meV": 92, "huang_rhys_factor": null, "classical_barrier_to_nonradiative_capture_eV": 0.47, "emission_peak_if_radiative_eV": 1.69, "emission_width_at_300_K_eV": 0.91}}, "structure": {"cell": {"a": 7.397, "b": 6.651, "c": 7.934, "beta": 117.83}, "sites": [["Zn", "2a", 0, 0, 0], ["Zn", "2e", 0.1662, 0.25, 0.7778], ["Zn", "2e", 0.3743, 0.25, 0.2572], ["S", "2e", 0.5556, 0.25, 0.7143], ["S", "2e", 0.8489, 0.25, 0.3], ["O", "2e", 0.1301, 0.25, 0.008], ["O", "2e", 0.3983, 0.25, 0.5135], ["O", "2e", 0.4529, 0.25, 0.8351], ["O", "2e", 0.6333, 0.25, 0.2556], ["O", "2e", 0.9775, 0.25, 0.506], ["O", "4f", 0.1085, 0.5698, 0.7869], ["O", "4f", 0.3108, 0.5703, 0.2422]], "relaxed_in": "r²SCAN", "starting_structure": "a measured one from the Crystallography Open Database"}, "ground_state": {"method": "r²SCAN", "program": "our DFT code", "energy_above_hull_meV_per_atom": 6, "magnetic_order": "none"}, "notes_on_the_results": {"notes": ["Aligned by the mean electrostatic potential, HSE06's valence-band top lies 0.96 eV below r²SCAN's, and its conduction-band bottom 0.51 eV above r²SCAN's, whose gap is 4.15 eV with the supercell's settings. Unless it is said below, a deep level stays put while those edges move, so its depth changes by that edge's shift.", "At the level (−1/−2) the hole is localised on a single C (one with 1 S and 2 Zn neighbours). Its energy is taken from the orbital that it empties, in the distorted cell with that orbital filled, since r²SCAN would spread it out, and moves with the valence-band top from r²SCAN to HSE06.", "At a charge of −2, it has 1 S at 1.57 Å and 2 Zn at 1.91 to 1.96 Å, where O had 1 S at 1.46 Å and 1 Zn at 1.92 Å, and lies 1.0 Å off the site, and one O atom has moved 1.2 Å away from the defect's site. At a charge of 0, it has 1 O at 1.21 Å and 1 Zn at 2.04 Å, where O had 1 S at 1.46 Å and 1 Zn at 1.92 Å (of which 1 S is now 1.95 Å away), and lies 0.7 Å off the site, and one O atom has moved 1.2 Å off its site. At a charge of +1, with one unpaired electron and 80% of the atoms' spin on one S and three O, it has 1 O at 1.15 Å and 1 Zn at 2.07 Å, where O had 1 S at 1.46 Å and 1 Zn at 1.92 Å (of which 1 S is now 2.28 Å away), and lies 0.9 Å off the site, and one O atom has moved 1.2 Å off its site. At a charge of +2, it has 1 O at 1.13 Å and 1 Zn at 2.11 Å, where O had 1 S at 1.46 Å and 1 Zn at 1.92 Å (of which 1 S is now 2.61 Å away), and lies 1.3 Å off the site, and one O atom has moved 1.4 Å off its site. At a charge of −1 the defect has the localised hole. 55% of its orbital is on one C, with 12% on one O nearby. The C's bond to S, of 1.57 Å, lengthens by 0.07 Å, and its 2 bonds to Zn, of 1.91 to 1.96 Å, lengthen by 0.04 Å. Farther out, one O at 2.66 Å moves most, by 0.21 Å.", "These energies put the crystal 6 meV per atom above its competing phases of other formulas, which is within the functional's error, so it is taken as level with them, which narrows the chemical potentials' range or fixes them.", "At a charge of +1 the defect can capture an electron from the conduction-band bottom, which frees 3.23 eV. The atoms then move, by 5.0 amu^½ Å in mass-weighted distance, and give 1.53 eV to phonons, so the emission peaks at 1.69 eV. Of that relaxation, 0.47 eV is the correction for the cell's size, mostly for the ions' polarisation beyond it. The motion and its forces are only those within the cell. By the forces that set off that motion, the phonons' mean energy is 92 meV, and so the Huang–Rhys factor is 17. That makes the band 0.89 eV wide at half its height in the cold, and 0.91 eV at 300 K. The two states' parabolas cross 0.47 eV up, which is the classical barrier to capture without light. Any error in HSE06's gap passes into these energies. Stiff modes rule the phonons' mean energy, and far softer ones the atoms' motion, so that Huang–Rhys factor can't be trusted. In our tests in GaN, this method's emission peaks were 0.15 to 0.9 eV too low.", "At a charge of +2 at least one starting structure didn't settle, or rearranged the whole cell, and is left out. It didn't settle on every site, so a lower one may have been missed.", "By this method a hole also traps itself in the perfect crystal, by 0.58 eV, so no more than the rest of its depth binds it to the defect.", "The charge −1 is stable by only 0.10 eV, which is within this method's error, so it may not be stable at all. Only the nearest neighbours are listed, so longer bonds may be left out. HSE06 often makes so wide a gap too narrow, by a few tenths of an eV or, in the widest, by over 2 eV, so levels may lie further from one edge or both than is given, and one just inside the true gap may be missed. The edges' error also passes into the formation energies of charged states, and of those with a shallow or localised carrier."]}, "run_times": {"this_property": ["Our DFT code, r²SCAN single point (28 atoms, 36 k-points): 11 s on 4 vCPUs (AMD EPYC).", "Our DFT code, HSE06 single point (28 atoms, 20 k-points): 59 s on 16 vCPUs (AMD EPYC).", "Our DFT code, r²SCAN single point with band energies (28 atoms, 64 k-points, bands at 4 k-points): 9 s on 16 vCPUs (AMD EPYC).", "Our DFT code, r²SCAN DFPT Γ-point phonons, permittivity and Born charges with their ground state (28 atoms, 36 k-points, further k-points of its own for the field's response): 91 s on 16 vCPUs (AMD EPYC).", "pydefect, finite-size charge corrections, 23 runs: 2 to 6 s each on 4 vCPUs (AMD EPYC), summing to 60 s.", "Its runs, timed or not, include those on the perfect crystal, and any on an element, but not those behind its hull of competing phases."]}}